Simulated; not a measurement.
{"subject": "InGaZnO₄ with Te on 11.1% of the In sites (1.4×10²¹ cm⁻³)", "series": ["Dopants on 11.1% of the In sites of InGaZnO₄ (1.4×10²¹ cm⁻³)", "Te on In in InGaZnO₄"], "host": {"name": "InGaZnO₄", "space_group": "R3m", "conventional_vectors_ang": {"a": [-1.655, 2.867, 0.0], "b": [3.311, 0.0, 0.0], "c": [0.0, 0.0, -25.765]}, "about": "Its lattice was relaxed beforehand in our DFT code, with r²SCAN. It's a crystal with its Ga and Zn in separate layers. Real IGZO has those mixed, and in transistors is mostly amorphous.", "conduction_edge_at": "Γ", "valence_edge_at": "0.33 of the way from Γ to Z"}, "cell": {"about": "One neutral dopant in a periodic cell with the undoped lattice, so the dopants form an ordered array, all of them substitutional, with no pairs, clusters or compensating defects. It doesn't show whether so much can be dissolved, or how much of it would be active in a real sample. In particular, one neutral dopant can't form a negative DX centre by taking another's electron.", "formula": "Zn9In8Ga9O36Te", "nearest_dopants_apart_ang": 9.9, "vectors_ang": [[-4.966, 8.601, 0.0], [9.932, 0.0, 0.0], [4.966, -0.956, -8.588]]}, "structure": {"method": "r²SCAN in VASP 6.6.1 (our patched build), on a k-mesh of 3×3×3, through Γ, with our own optimiser. PBEsol first relaxed 6 starts with no symmetry in a cell of 63 atoms: the dopant on its site, with its neighbours moved out or in, with a bond broken in either of two ways, and shaken. r²SCAN then relaxed the lowest few there, each with the symmetry that it nearly had, and the best once more with no symmetry and a bond stretched. That search was repeated in a cell of 28 atoms, where free electrons cost more, and its best form, if new, was tried too. A form with less symmetry is taken only if it's lower by about 0.03 eV. In r²SCAN, a dopant whose valence differs from the replaced atom's began with a moment, and unless one is given lost it, or was lower without it. A hybrid's own relaxation, which wasn't run, might trap a carrier that this leaves free.", "known_error": "The search can miss a lower form for a dopant with two or more spare electrons. ", "site": "In site, beside 6 O", "point_group": "m", "dopant's_move_ang": 0.03, "bonds_ang": ["O 2.068", "O 2.077", "O 2.077", "O 2.306", "O 2.306", "O 2.317"], "the_replaced_atom's_bonds_ang": ["O 2.185", "O 2.185", "O 2.185", "O 2.191", "O 2.191", "O 2.191"], "atoms_near_the_dopant_ang": ["Te 0.000 0.000 0.000", "O 0.000 -1.765 1.077", "O 1.534 0.888 1.082", "O -1.535 0.888 1.082", "O 1.776 -1.026 -1.054", "O -1.776 -1.026 -1.054", "O 0.000 2.060 -1.062", "O 0.000 -0.001 -2.940", "In 3.344 -0.014 0.034", "In -3.344 -0.014 0.034", "In 1.689 -2.889 0.037", "In -1.689 -2.889 0.037", "In -1.660 2.907 0.029", "In 1.660 2.907 0.029", "Ga 1.665 -0.962 -3.010", "Ga -1.665 -0.962 -3.010", "Ga 0.000 1.927 -3.011", "O 0.000 0.002 3.624", "Zn 0.000 -1.901 3.102", "Zn 1.648 0.960 3.108", "Zn -1.648 0.960 3.108", "O 0.000 -3.784 -1.014", "O 3.280 1.895 -1.015", "O -3.280 1.895 -1.015", "O 0.000 3.825 1.093", "O 3.313 -1.908 1.104", "O -3.314 -1.908 1.104"], "other_forms": [{"energy_over_it_eV": 0.02, "site": "In site, beside 6 O", "point_group": "m", "dopant's_move_ang": 0.12, "bonds_ang": ["O 2.061", "O 2.081", "O 2.081", "O 2.277", "O 2.277", "O 2.322"]}], "notes": ["This cell's shape keeps only a mirror of the crystal's symmetry.", "Another site or form lies close, and the other methods might prefer it."]}, "lattice_strain": {"method": "r²SCAN in VASP 6.6.1 (our patched build): the doped cell's stress, less the undoped cell's and corrected for the plane waves' cutoff and the forces left on its atoms, over the host's stiffness. This is the strain that would free the cell, to first order, averaged over the dopant's orientations. It includes the free carriers' own effect. The bands below are at the undoped lattice, and the gap's further change is the undoped host's under this strain, in r²SCAN.", "known_error": "Against measured lattices, for 17 dopants in Si, Ge, diamond, GaAs, GaSb and two oxides, the median error in the strain over the dopants' density was 0.25 Å³, or 9%, with every sign right, which passed our check. In those oxides, Nb's in SrTiO₃ was 1% too large, and Sn's in In₂O₃ 37% too small. It has no layered host.", "mean_linear_strain_percent": 0.404, "by_axis_percent": {"across c": 0.527, "along c": 0.159}, "linear_strain_over_the_dopants'_density_ang3": 2.97, "gap's_further_change_eV": -0.041}, "bands": {"method": "Each method is a self-consistent run in VASP 6.6.1 (our patched build) on the structure above, with a Gaussian smearing of 0.08 eV and no spin–orbit coupling. Our own script unfolds its orbitals by projecting them on the host's Bloch states. A doped cell's band edge is where most of the weight of the host's edge state has gone, so the dopant's own states may lie in the gap beyond it. Where the dopant splits degenerate states, an edge or valley is the mean of those that fold onto one k-point of the cell. Changes are from the same cell with no dopant, and an edge's own shift is against the mean potential at the cores of the host's atoms beyond the dopant's neighbours. A share on an atom is that of the weight within all the atoms' spheres. Carriers count as free where over half of their orbital (or 35%, if that gives a whole number of them) lies on the host's few states nearest the edge, or nearly all on its nearest dozen, and the edge itself holds some. Two filled orbitals that share one such state evenly count as one. The plane waves reach 430 eV, with the PAW files Ga_d_GW, In_d_GW, O_GW, Te_GW and Zn_GW. The undoped host's Fermi surface for that many carriers comes from fine k-meshes of its primitive cell, in the same method, at 0 K, and gives the rigid bands' values. The unfolded band's shift and slope at one pair of k-points then give the values with the dopant, and those with the same carriers in a uniform background in its place. Those points lie away from the array's Bragg planes, on HSE06's surface for the nearest of 0.5, 1, 2 or 3 carriers in the cell. An ordered array also slows an orbital just by mixing in the host's states that it folds nearby, as a random alloy wouldn't. So the slope is divided by that which the same mixture of up to 14 of the nearest would have in the rigid bands. The Fermi level and the edges keep the array's repulsion between those states, except among nearly level ones, whose mean is taken. The optical mass is ne²/ε₀ωp², with ωp unscreened, so a measured plasma edge lies lower by about √ε∞. It has no enhancement by phonons. None of these functionals has the carriers' dynamical screening, which narrows a real doped crystal's gap, and only the hybrid has part of their exchange. The absorption edge is the lowest vertical transition that the carriers don't block, whether or not it's allowed, with no excitons or band tails. The band that holds no carriers is taken to shift as its edge does. The array folds host states near the conduction edge onto each other, and the dopant's self-consistent potential mixes them. The scattering potential is the root-mean-square matrix element between those that first become nearly level, about 1.51 eV from the edge and 0.73 Å⁻¹ apart, times the cell's volume. Where a second band is nearly level at the same wavevector, the mean includes the element with it too, which may be zero by symmetry. In the Born approximation the rate of scattering between them goes as its square. It isn't a mobility, and says nothing of scattering between other states. It's left out where the dopant mixes them strongly with further levels. Levels are from the doped cell's valence edge, and their ranges are over the k-points that were run. The dopant's own are the states with over a quarter of their weight on it, within the energies that were looked at.", "known_error": "The masses missed our check against measured plasma energies: for 10 pairs of host and dopant, HSE06's median error was 32%, and the meta-GGAs' 19 to 34%. In HSE06, Mo in In₂O₃ got no mass, and counts as a miss. P in Ge was within 1%, Sn in In₂O₃ about 10% too light, C in GaAs 45% too heavy, and Nb in SrTiO₃ 65% too light. Two labs' masses for Al in ZnO themselves differ by a factor of 1.8. The rise of the absorption edge, or of the Fermi level over the valence edge, missed our check: for 10 donors in oxides and GaN, HSE06's was always above the measured one, by a median of 0.24 eV, or 82%, and the meta-GGAs' by 0.23 to 0.29 eV. It had the right order in 39 of the 41 pairs of one lab's samples that differ by over 0.05 eV. The gap's narrowing by carriers missed our check: for Si in β-Ga₂O₃ and Zn in GaAs, HSE06 gave only about 12% of that inferred from measurements, and the meta-GGAs about 5%. Which of a dopant's carriers are bound, and its own levels, weren't checked against measurements, and one dopant in a cell can't be a mixture of charge states. Mo on 6.25% of In₂O₃'s In sites has no free electrons here in HSE06, though measured Mo-doped films have 2 to 5×10²⁰ cm⁻³. In our tests on F in ZnO and Al in Si, a cutoff of 620 eV with finer grids moved the meta-GGAs' change of gap, Fermi level and mass by at most 1%. For Al in 54 atoms of Si, a finer k-mesh moved HSE06's by 3%, 1% and under 1%. The array's shape matters. For 147 dopants in two shapes of cell, scaled to one concentration, r²SCAN's change of gap differed by a median of 0.012 eV (28% of it), and for one in ten by over 0.04 eV, or more than its own size. Between two shapes of cell, for 120 donors and acceptors in r²SCAN, the dopant's effect on the Fermi level differed by a median of 0.006 eV (2% of its depth), and for one in ten by over 0.04 eV (9%). Its effect on the mass differed by under 4% of the mass for nine in ten.", "HSE06, a screened hybrid": {"k_mesh": "2×2×2, shifted off Γ", "spin": "It was run without spin.", "outcome": "Each dopant gives 1 free electron to the host's conduction band, or 1.4×10²¹ cm⁻³.", "undoped_gap_eV": 2.995, "gap_change_eV": 0.135, "conduction_edge": {"shift_eV": 0.153, "weight_kept_percent": 77, "on_the_dopant_percent": 7.1, "split_between": [{"shift_eV": -2.121, "weight_percent": 19}, {"shift_eV": 0.153, "weight_percent": 77}]}, "valence_edge": {"shift_eV": 0.018, "weight_kept_percent": 99, "on_the_dopant_percent": 0.0}, "free_electrons": {"with_the_dopant": {"fermi_level_above_the_conduction_edge_eV": 1.095, "fermi_level_above_the_valence_edge_eV": 4.224, "absorption_edge's_rise_eV": 1.238, "optical_mass_in_electron_masses": 0.487, "unscreened_plasma_energy_eV": 1.96}, "undoped_in_a_uniform_background": {"gap_change_eV": -0.13, "fermi_level_above_the_conduction_edge_eV": 1.374, "absorption_edge's_rise_eV": 1.253, "optical_mass_in_electron_masses": 0.441, "unscreened_plasma_energy_eV": 2.06}, "undoped_with_rigid_bands": {"fermi_level_above_the_conduction_edge_eV": 1.329, "absorption_edge's_rise_eV": 1.338, "optical_mass_in_electron_masses": 0.453, "optical_mass_by_axis": {"across c": 0.424, "along c": 0.526}, "unscreened_plasma_energy_eV": 2.04, "states_at_the_fermi_level_per_eV_cm3": 2e+21}}, "band_at_the_fermi_surface": {"slope_over_the_undoped_band's": 0.93, "with_only_the_seven_nearest_put_down_to_the_array": 0.92, "with_the_array's_own_slowing": 0.87, "weight_kept_percent": 86, "on_the_dopant_percent": 4.7, "mostly_in_its_shell": "p", "on_the_replaced_atom_when_undoped_percent": 2.9}, "scattering_potential_for_electrons_eV_ang3": 120.0, "impurity_bands_in_the_gap": [{"mean_eV": 1.07, "range_eV": [0.86, 1.11], "filled_percent": 100, "on_the_dopant_percent": 27, "on_its_neighbours_percent": 59, "can_hold_electrons": 2}], "dopant's_own_levels": [{"shell": "s", "range_at_its_few_k_points_eV": [1.04, 1.11], "on_the_dopant_percent": 27}, {"shell": "p", "range_at_its_few_k_points_eV": [6.5, 6.68], "on_the_dopant_percent": 37}], "energies_looked_at_eV": [-1.1, 6.6], "notes": ["Its k-mesh is too coarse to give a wide band's mean level or filling, and may part one such band into several entries."]}, "r²SCAN, a meta-GGA": {"k_mesh": "5×5×5, through Γ", "spin": "It was run without spin.", "outcome": "Each dopant gives 1 free electron to the host's conduction band, or 1.4×10²¹ cm⁻³.", "undoped_gap_eV": 1.749, "gap_change_eV": 0.317, "conduction_edge": {"shift_eV": 0.349, "weight_kept_percent": 68, "on_the_dopant_percent": 8.9, "split_between": [{"shift_eV": -1.342, "weight_percent": 28}, {"shift_eV": 0.349, "weight_percent": 68}]}, "valence_edge": {"shift_eV": 0.032, "weight_kept_percent": 99, "on_the_dopant_percent": 0.0}, "free_electrons": {"with_the_dopant": {"fermi_level_above_the_conduction_edge_eV": 1.006, "fermi_level_above_the_valence_edge_eV": 3.071, "absorption_edge's_rise_eV": 1.331, "optical_mass_in_electron_masses": 0.513, "unscreened_plasma_energy_eV": 1.91}, "undoped_in_a_uniform_background": {"gap_change_eV": -0.002, "fermi_level_above_the_conduction_edge_eV": 1.344, "absorption_edge's_rise_eV": 1.351, "optical_mass_in_electron_masses": 0.463, "unscreened_plasma_energy_eV": 2.01}, "undoped_with_rigid_bands": {"fermi_level_above_the_conduction_edge_eV": 1.338, "absorption_edge's_rise_eV": 1.346, "optical_mass_in_electron_masses": 0.464, "optical_mass_by_axis": {"across c": 0.444, "along c": 0.512}, "unscreened_plasma_energy_eV": 2.01, "states_at_the_fermi_level_per_eV_cm3": 2.1e+21}}, "band_at_the_fermi_surface": {"slope_over_the_undoped_band's": 0.91, "with_only_the_seven_nearest_put_down_to_the_array": 0.9, "with_the_array's_own_slowing": 0.84, "weight_kept_percent": 85, "on_the_dopant_percent": 4.3, "mostly_in_its_shell": "p", "on_the_replaced_atom_when_undoped_percent": 3.0}, "scattering_potential_for_electrons_eV_ang3": 110.0, "impurity_bands_in_the_gap": [{"mean_eV": 0.65, "range_eV": [0.37, 0.7], "filled_percent": 100, "on_the_dopant_percent": 24, "on_its_neighbours_percent": 58, "can_hold_electrons": 2}], "dopant's_own_levels": [{"shell": "p", "lies": "in the conduction band", "mean_eV": 4.96, "range_eV": [4.1, 5.64], "filled_percent": 0, "on_the_dopant_percent": 32}], "energies_looked_at_eV": [-1.2, 5.6]}, "TASK, a meta-GGA made for band gaps": {"k_mesh": "5×5×5, through Γ", "spin": "It was run without spin.", "outcome": "Each dopant gives 1 free electron to the host's conduction band, or 1.4×10²¹ cm⁻³.", "undoped_gap_eV": 2.672, "gap_change_eV": 0.16, "conduction_edge": {"shift_eV": 0.193, "weight_kept_percent": 80, "on_the_dopant_percent": 5.9, "split_between": [{"shift_eV": -2.145, "weight_percent": 16}, {"shift_eV": 0.193, "weight_percent": 80}]}, "valence_edge": {"shift_eV": 0.034, "weight_kept_percent": 99, "on_the_dopant_percent": 0.0}, "free_electrons": {"with_the_dopant": {"fermi_level_above_the_conduction_edge_eV": 1.023, "fermi_level_above_the_valence_edge_eV": 3.854, "absorption_edge's_rise_eV": 1.193, "optical_mass_in_electron_masses": 0.523, "unscreened_plasma_energy_eV": 1.9}, "undoped_in_a_uniform_background": {"gap_change_eV": -0.034, "fermi_level_above_the_conduction_edge_eV": 1.262, "absorption_edge's_rise_eV": 1.239, "optical_mass_in_electron_masses": 0.47, "unscreened_plasma_energy_eV": 2.0}, "undoped_with_rigid_bands": {"fermi_level_above_the_conduction_edge_eV": 1.249, "absorption_edge's_rise_eV": 1.26, "optical_mass_in_electron_masses": 0.474, "optical_mass_by_axis": {"across c": 0.443, "along c": 0.549}, "unscreened_plasma_energy_eV": 1.99, "states_at_the_fermi_level_per_eV_cm3": 2.1e+21}}, "band_at_the_fermi_surface": {"slope_over_the_undoped_band's": 0.91, "with_only_the_seven_nearest_put_down_to_the_array": 0.9, "with_the_array's_own_slowing": 0.85, "weight_kept_percent": 86, "on_the_dopant_percent": 5.1, "mostly_in_its_shell": "p", "on_the_replaced_atom_when_undoped_percent": 2.8}, "scattering_potential_for_electrons_eV_ang3": 100.0, "impurity_bands_in_the_gap": [{"mean_eV": 0.67, "range_eV": [0.49, 0.7], "filled_percent": 100, "on_the_dopant_percent": 25, "on_its_neighbours_percent": 60, "can_hold_electrons": 2}], "dopant's_own_levels": [{"shell": "p", "lies": "in the conduction band", "mean_eV": 5.55, "range_eV": [4.73, 6.37], "filled_percent": 0, "on_the_dopant_percent": 34}], "energies_looked_at_eV": [-1.2, 6.3]}, "LAK, a meta-GGA made for gaps and bonding": {"k_mesh": "5×5×5, through Γ", "spin": "It was run without spin.", "outcome": "Each dopant gives 1 free electron to the host's conduction band, or 1.4×10²¹ cm⁻³.", "undoped_gap_eV": 1.981, "gap_change_eV": 0.3, "conduction_edge": {"shift_eV": 0.334, "weight_kept_percent": 71, "on_the_dopant_percent": 8.3, "split_between": [{"shift_eV": -1.49, "weight_percent": 25}, {"shift_eV": 0.334, "weight_percent": 71}]}, "valence_edge": {"shift_eV": 0.034, "weight_kept_percent": 99, "on_the_dopant_percent": 0.0}, "free_electrons": {"with_the_dopant": {"fermi_level_above_the_conduction_edge_eV": 0.999, "fermi_level_above_the_valence_edge_eV": 3.281, "absorption_edge's_rise_eV": 1.308, "optical_mass_in_electron_masses": 0.513, "unscreened_plasma_energy_eV": 1.91}, "undoped_in_a_uniform_background": {"gap_change_eV": 0.017, "fermi_level_above_the_conduction_edge_eV": 1.312, "absorption_edge's_rise_eV": 1.337, "optical_mass_in_electron_masses": 0.463, "unscreened_plasma_energy_eV": 2.02}, "undoped_with_rigid_bands": {"fermi_level_above_the_conduction_edge_eV": 1.309, "absorption_edge's_rise_eV": 1.317, "optical_mass_in_electron_masses": 0.464, "optical_mass_by_axis": {"across c": 0.443, "along c": 0.511}, "unscreened_plasma_energy_eV": 2.01, "states_at_the_fermi_level_per_eV_cm3": 2.1e+21}}, "band_at_the_fermi_surface": {"slope_over_the_undoped_band's": 0.9, "with_only_the_seven_nearest_put_down_to_the_array": 0.9, "with_the_array's_own_slowing": 0.84, "weight_kept_percent": 86, "on_the_dopant_percent": 4.4, "mostly_in_its_shell": "p", "on_the_replaced_atom_when_undoped_percent": 2.9}, "scattering_potential_for_electrons_eV_ang3": 110.0, "impurity_bands_in_the_gap": [{"mean_eV": 0.71, "range_eV": [0.46, 0.75], "filled_percent": 100, "on_the_dopant_percent": 25, "on_its_neighbours_percent": 58, "can_hold_electrons": 2}], "dopant's_own_levels": [{"shell": "p", "lies": "in the conduction band", "mean_eV": 5.21, "range_eV": [4.32, 5.89], "filled_percent": 0, "on_the_dopant_percent": 32}], "energies_looked_at_eV": [-1.2, 5.8]}, "agreement": "The methods agree on the number of free carriers. At the undoped lattice the gap widens in HSE06, r²SCAN, TASK and LAK. Against the rigid bands', the optical mass changes by no more than 8% in HSE06, and rises in r²SCAN, TASK and LAK. That difference may be due to the correction for the array, rather than to the functionals."}, "repeat_in_a_second_code": {"method": "This case was drawn to be run in PBEsol in both VASP and Quantum ESPRESSO 7.5 (PseudoDojo's norm-conserving potentials, at 90 Ry), on the same structure and k-points. That tests the programs and potentials, and not the functional or our unfolding, since both take VASP's weights. Nor are these strains predictions, as the atoms aren't at rest in PBEsol.", "conduction_band's_slope_over_the_undoped_one's": {"VASP": 0.907, "Quantum ESPRESSO": 0.909, "difference_percent": 0}, "linear_strain_over_the_dopants'_density_ang3": {"VASP": 2.81, "Quantum ESPRESSO": 2.93, "difference_percent": 4}}, "run_times": ["PBEsol bands of the doped cell in Quantum ESPRESSO (63 atoms): 956 s on 32 vCPUs (Intel Xeon).", "PBEsol bands of the undoped cell in Quantum ESPRESSO (63 atoms): 1,118 s on 32 vCPUs (AMD EPYC)."]}